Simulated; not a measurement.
{"formula": "Ba6IrAg2", "space_group": "P2_1/c", "property": "orbital make-up of the electronic states", "method": {"name": "r²SCAN, with Löwdin's projections of the states", "program": "our DFT code", "known_error": "In our tests on 61 crystals, our DFT code and VASP agreed within 0.05 eV on a centre and 1 point on a share nine times in ten, but another choice of orbitals often changes a share by 10 to 60% of itself, and typically moves a centre by 0.1 eV, or by 0.3 for an early metal's d and 0.7 for a metal's p."}, "notes": ["Our DFT code projects the states on free atoms' orbitals, made orthogonal by Löwdin's method, and our own script averages over energy, so counts and shares are approximate.", "A shell's centre is the mean energy of the middle 80% of its filled states, over all its element's atoms, and its marks are the means around their 10% and 90% points. Its count includes its share of the bonds, so a formally empty shell has one too.", "Energies are from the Fermi level, and states are counted down to −12 eV, or −17 for Ba 5p. A shell may have gaps between its marks, so its centre is a mean and needn't be a level. Weight in a distant band can pull a mark far out, and the centre too.", "Densities of states are of both spins, and are converged to about 5%, except beside narrow peaks and in dips. Those at the Fermi level are averaged over about 0.1 eV, so beside a steep edge they take in its tail.", "The rest of the states lies in shells that aren't named, such as most elements' outer s, or in no orbital, as between the atoms. Most metals' empty p shells aren't projected on, so their neighbours' counts and shares take in part of that weight.", "The empty d shell of Ba is projected on for the shares, and not for the counts.", "The d shell of Ba is wide enough to take in part of the neighbours' states, so its weight at the Fermi level can be too high.", "These states are calculated without spin–orbit coupling, which would split Ba 5p and Ir 5d."], "structure": {"cell": {"a": 7.909, "b": 8.814, "c": 13.827, "beta": 122.58}, "sites": [["Ba", "4e", 0.1003, 0.0431, 0.2402], ["Ba", "4e", 0.227, 0.699, 0.0676], ["Ba", "4e", 0.3755, 0.1683, 0.061], ["Ir", "2a", 0, 0, 0], ["Ag", "4e", 0.3064, 0.1094, 0.7555]], "relaxed_in": "r²SCAN", "starting_structure": "a calculated one from the Alexandria database"}, "values": {"filled_shells": {"Ba 5p": {"electrons_per_atom": 6.0, "centre_eV": -14.36, "lower_mark_eV": -14.6, "upper_mark_eV": -14.2}, "Ir 5d": {"electrons_per_atom": 8.9, "centre_eV": -2.14, "lower_mark_eV": -2.3, "upper_mark_eV": -1.9}, "Ag 4d": {"electrons_per_atom": 9.9, "centre_eV": -4.84, "lower_mark_eV": -4.9, "upper_mark_eV": -4.8}}, "states_at_the_fermi_level_per_eV_per_atom": 0.68, "mean_states_per_eV_per_atom_in_ranges_from_the_fermi_level": {"−1.5 to 0 eV": 0.52, "−0.3 to 0 eV": 0.57, "0 to 0.3 eV": 0.77, "0 to 1.5 eV": 1.36}, "shares_at_the_fermi_level_percent": {"Ba 5d": 68, "Ir 5d": 2, "Ag 4d": 1, "the rest": 29}, "states_at_the_fermi_level_per_eV_per_atom_of_its_element": {"Ba 5d": 0.69, "Ir 5d": 0.13, "Ag 4d": 0.017}}, "ground_state": {"method": "r²SCAN", "program": "our DFT code", "energy_above_hull_meV_per_atom": 4, "magnetic_order": "none"}, "notes_on_the_results": {"notes": ["Within 1.5 eV of the Fermi level the density of states, per eV and atom and averaged over about 0.1 eV, is highest (1.90) at +1.15 eV. Unaveraged, it is under 0.002, as in a gap or a very light band, from about −1.83 to −1.33 eV."]}, "run_times": {"this_property": ["Our DFT code, r²SCAN single point with density of states, 2 runs (18 atoms, 60 k-points, 432-point k-mesh for the density of states): 2.4 to 2.6 min each on 16 vCPUs (AMD EPYC).", "Of these, the runs added for the analysis of the shells (methods run: r²SCAN) used 38 vCPU-minutes.", "Of these, the runs added for the analysis of the Fermi level (methods run: r²SCAN) used 42 vCPU-minutes.", "A calculation may also rest on runs that weren't added for it."]}}